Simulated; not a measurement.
{"formula": "BaAg2O3", "space_group": "Pmmn", "property": "lattice thermal conductivity", "of": {"temperature_K": 300}, "method": {"name": "harmonic phonons by finite displacements in r²SCAN", "program": "Our DFT code for the forces and phonopy 4.13 for the interpolation, with our own scripts for the force constants and sums", "known_error": "In our tests of r²SCAN, 11 of 136 crystals with a measured structure had an imaginary mode, and in 7 crystals whose lowest mode was at 20i to 73i cm⁻¹, VASP's lay within 9 cm⁻¹ of it."}, "notes": ["The electrons are smeared by 0.15 eV, which weakens any anomaly that comes from the Fermi surface.", "In a metal an imaginary mode can depend on the functional: in our test on a compound without moments, one of about 70i cm⁻¹ in r²SCAN was a real 75 in PBEsol.", "The k-points can move a metal's low modes far: in our tests a denser mesh raised one by half in one metal, and made a large imaginary one real in another.", "Wavevectors q are in the reciprocal axes of the conventional cell."], "caution": "Some of these results are doubtful; see the notes after them.", "structure": {"origin_choice": 2, "cell": {"a": 4.383, "b": 12.164, "c": 3.841}, "sites": [["Ag", "4e", 0.25, 0.5846, 0.0676], ["Ba", "2a", 0.25, 0.25, 0.4161], ["O", "2b", 0.25, 0.75, 0.2016], ["O", "4e", 0.25, 0.0831, 0.9424]], "relaxed_in": "r²SCAN", "starting_structure": "a calculated one from the Alexandria database"}, "values": {"conductivity_W_per_m_K": null}, "ground_state": {"method": "r²SCAN", "program": "our DFT code", "energy_above_hull_meV_per_atom": 74, "magnetic_order": "none"}, "notes_on_the_results": {"notes": ["No conductivity was calculated, since the Boltzmann equation needs every phonon to be real.", "The imaginary modes weren't calculated again with more k-points, although too few can make one where the bands are steep.", "There are imaginary modes at 4 of the 8 wavevectors that were calculated. The lowest calculated mode is 227i cm⁻¹ at q = (1/2, 0, 0). It has 98% of its kinetic energy on O, and moves the atoms mostly along a. O moves furthest. So the crystal, as calculated, would distort at 0 K, unless zero-point motion prevents it. Heat can make such a structure stable, which harmonic phonons can't show.", "The remaining notes are on the crystal's structure and ground state.", "The crystal's relaxation moved far from the starting structure.", "By the formula's charges, there are holes on its Ag or its anions, which r²SCAN may spread too far. So the real crystal may have moments or a gap, as most other salts with such holes do in our calculations."]}, "run_times": {"this_property": ["Our DFT code, r²SCAN single point (12 atoms, 288 k-points): 41 s on 4 vCPUs (Intel Xeon).", "Our DFT code, r²SCAN single point, 50 runs: from 9 s (12 atoms, 288 k-points) to 48 s (24 atoms, 144 k-points) on 16 vCPUs (AMD EPYC), summing to 28 min.", "phonopy, phonon spectrum and thermal properties from given force constants (12 atoms): 2 s on 4 vCPUs (AMD EPYC).", "phonopy, phonon density of states from given force constants (12 atoms): 2 s on 4 vCPUs (AMD EPYC).", "Together these used 7.4 vCPU-hours."]}}